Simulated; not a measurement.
{"formula": "Ba2AlRuO6", "space_group": "R-3m", "property": "effective masses", "method": {"name": "r²SCAN without spin–orbit coupling or phonons, as the bare bands' conductivity masses, averaged over each edge's carriers at 300 K", "program": "The DFT code and BoltzTraP2 26.3.1", "known_error": "We have no test on magnets or on bands as narrow as its holes', whose masses depend strongly on the functional, and whose real carriers often hop as small polarons."}, "notes": ["A carrier's mass is the harmonic mean over directions.", "The distance to the next band is the least at one k-point, among the states within 0.1 eV of the edge.", "The moments are held in their order, which a real crystal may have lost at 300 K. Another order, even of nearly the same energy, can halve or double a heavy mass.", "Coordinates of k are in the reciprocal axes of the conventional cell.", "The remaining notes are on the crystal's structure and ground state.", "r²SCAN can choose the wrong magnetic order, or give one to a crystal that really has none."], "caution": "Some of these results are doubtful; see the notes after them.", "structure": {"cell": {"a": 5.692, "c": 27.899}, "sites": [["Ba", "6c", 0, 0, 0.1286], ["Ba", "6c", 0, 0, 0.2857], ["Al", "3a", 0, 0, 0], ["Al", "3b", 0, 0, 0.5], ["Ru", "6c", 0, 0, 0.4084], ["O", "18h", 0.1487, 0.8513, 0.4563], ["O", "18h", 0.1635, 0.8365, 0.039]], "relaxed_in": "r²SCAN", "starting_structure": "a calculated one from the Alexandria database"}, "values": {"electron_mass_mₑ": 2.9, "electron_masses_by_direction_mₑ": {"in the ab plane": 2.1, "along c": 13}, "electron_density_of_states_mass_mₑ": 7.7, "effective_density_of_conduction_states_at_300_K_per_cm3": 5.4e+20, "conduction_bottom_at": "zone-boundary point k = (0.5, 0, 0.5)", "distance_to_the_next_conduction_band_of_its_spin_eV": 0.08, "hole_mass_mₑ": 5.5, "hole_masses_by_direction_mₑ": {"in the ab plane": 4.5, "along c": 9.7}, "hole_density_of_states_mass_mₑ": 8.4, "effective_density_of_valence_states_at_300_K_per_cm3": 6.1e+20, "valence_top_at": "zone-boundary point k = (0.5, 0, 0.5)", "distance_to_the_next_valence_band_of_its_spin_eV": 0.03}, "ground_state": {"method": "r²SCAN", "program": "dft", "energy_above_hull_meV_per_atom": 0, "magnetic_order": "antiferromagnetic"}, "notes_on_the_results": {"notes": ["The gap of these bands, 1.31 eV, is well under HSE06's, 2.60, so their edges may be other states than the real ones, or have other shapes.", "The remaining notes are on the crystal's structure and ground state.", "Without a U, the gap in r²SCAN of a compound with moments on an open d shell can be several times too narrow.", "The ground state leaves out spin–orbit coupling, which is strong on Ru, and can change or remove the moments, and with them the order and any gap."]}, "run_times": {"this_property": ["r²SCAN single point with band energies, 5 runs (20 atoms, 196 k-points, spin-polarised): from 23 s (bands at 32 k-points) to 2.3 min (bands at 320 k-points) on 16 vCPUs (AMD EPYC), summing to 6.5 min.", "BoltzTraP2, band interpolation and Boltzmann transport (20 atoms, 14 bands, 453 irreducible k-points): 9 s on 4 vCPUs (AMD EPYC).", "Together these used 1.8 vCPU-hours."]}}